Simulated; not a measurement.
{"formula": "Ba4Ge2Te5Se3", "space_group": "P1", "property": "band gap", "method": {"name": "HSE06, without phonons or spin–orbit coupling, but for the values that name the coupling", "program": "dft", "known_error": "In our tests on 150 semiconductors to which it gave 1 to 4 eV, HSE06 missed the measured gap by 0.3 eV on average, and was up to about 1 eV too narrow in ionic ones."}, "notes": ["The change that spin–orbit coupling makes to the gap is from HSE06 made self-consistent with it.", "In our tests on 16 gaps under 4 eV, HSE06 with the coupling was 0.2 eV narrower than measured on average, and it can be 1 eV narrower in an ionic crystal.", "Coordinates of k are in the reciprocal axes of the conventional cell."], "values": {"band_gap_eV": 1.46, "gap_type": "direct", "valence_top_at": "Γ", "conduction_bottom_at": "Γ", "least_direct_gap_eV": 1.46, "band_gap_with_spin_orbit_eV": 1.31, "least_direct_gap_with_spin_orbit_eV": 1.31}, "structure": {"cell": {"a": 7.325, "b": 7.487, "c": 9.367, "alpha": 108.38, "beta": 90.02, "gamma": 89.92}, "sites": [["Ba", "1a", 0, 0, 0], ["Ba", "1a", -0.0004, 0.9819, 0.504], ["Ba", "1a", 0.5176, 0.5382, 0.3945], ["Ba", "1a", 0.5214, 0.5242, 0.8809], ["Ge", "1a", 0.0112, 0.5478, 0.645], ["Ge", "1a", 0.5101, 0.9772, 0.2456], ["Te", "1a", 0.0059, 0.371, 0.3608], ["Te", "1a", 0.007, 0.3648, 0.8368], ["Te", "1a", 0.2432, 0.7447, 0.1836], ["Te", "1a", 0.5054, 0.1442, 0.5329], ["Te", "1a", 0.5079, 0.1592, 0.0526], ["Se", "1a", 0.2615, 0.7552, 0.7], ["Se", "1a", 0.7586, 0.7565, 0.7], ["Se", "1a", 0.7617, 0.771, 0.1908]], "relaxed_in": "r²SCAN+rVV10", "starting_structure": "a calculated one from the Materials Project"}, "ground_state": {"method": "r²SCAN+rVV10", "program": "dft", "energy_above_hull_meV_per_atom": 14, "band_gap_eV": 1.03, "band_gap_with_spin_orbit_eV": 0.9, "magnetic_order": "none"}, "notes_on_the_results": {"notes": ["The conduction bands are as low at a point near k = (0, 0.4, 0.01), to within 0.01 eV."]}, "run_times": {"this_property": ["HSE06 single point with band energies (14 atoms, 36 k-points, bands at 5 k-points): 65 s on 32 vCPUs (AMD EPYC).", "HSE06 single point with band energies (14 atoms, 12 k-points, bands at 2 k-points): 51 s on 16 vCPUs (AMD EPYC).", "HSE06+SOC single point with band energies (14 atoms, 12 k-points, bands at 2 k-points): 7.1 min on 32 vCPUs (Intel Xeon).", "Together these used 4.6 vCPU-hours."]}}